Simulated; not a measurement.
{"formula": "Ba2YCoO5", "space_group": "P2_1/c", "property": "Bader charges", "method": {"name": "r²SCAN+U (U = 2.3 eV on Co), with Bader's analysis of the density", "program": "our DFT code", "known_error": "In our tests on over 100 crystals, our DFT code's and VASP's mean charges of an element differed by 0.01 e in the median, and by about 0.3 e at most, in perchlorates, where our DFT code's match a calculation with all the electrons."}, "notes": ["Sites are numbered by element in the order of the structure's list, and are given only where an element's atoms differ by 0.05 e or more.", "A Bader charge is not an oxidation state: in a salt it's usually smaller, and in an alloy it also counts how the atoms share the space.", "Our own script averages the atoms' charges, and gives any maximum of the density on a bond between two like atoms of a non-metal or metalloid to those atoms.", "The remaining notes are on the crystal's structure and ground state.", "In our tests on oxides, the gap in r²SCAN with a U missed measured ones by 0.5 eV on average, and was about as often too wide as too narrow.", "r²SCAN+U can choose the wrong magnetic order, or give one to a crystal that really has none."], "values": {"mean_charges_e": {"Ba": 1.55, "Y": 2.19, "Co": 1.54, "O": -1.37}, "charges_of_unlike_sites_e": {"O1": -1.44, "O2": -1.34, "O3": -1.37, "O4": -1.37, "O5": -1.33}, "mean_basin_volumes_Å3": {"Ba": 24.5, "Y": 12.2, "Co": 10.5, "O": 15.5}}, "structure": {"cell": {"a": 7.913, "b": 6.103, "c": 14.521, "beta": 121.57}, "sites": [["Ba", "4e", 0.1118, 0.2423, 0.1174], ["Ba", "4e", 0.3696, 0.738, 0.3601], ["Y", "4e", 0.1336, 0.2462, 0.3714], ["Co", "4e", 0.3464, 0.7393, 0.0924], ["O", "4e", 0.0276, 0.5507, 0.7744], ["O", "4e", 0.1638, 0.7411, 0.6343], ["O", "4e", 0.2555, 0.5349, 0.4856], ["O", "4e", 0.2866, 0.0368, 0.5225], ["O", "4e", 0.384, 0.2364, 0.8306]], "relaxed_in": "r²SCAN+U (U = 2.3 eV on Co)", "starting_structure": "a calculated one from the Materials Project"}, "ground_state": {"method": "r²SCAN+U", "program": "our DFT code", "energy_above_hull_meV_per_atom": 2, "magnetic_order": "antiferromagnetic"}, "run_times": {"this_property": ["Our DFT code, r²SCAN+U single point with Bader charges (36 atoms, 72 k-points, spin-polarised): 2.2 min on 16 vCPUs (AMD EPYC)."]}}